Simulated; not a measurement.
{"formula": "ScHfPd2", "space_group": "P4/mmm", "property": "relaxed structure and formation energy", "method": {"name": "r²SCAN", "program": "dft", "known_error": "On alloys and other crystals with few anions or none in our tests, it missed measured formation enthalpies by 0.05 eV per atom and volumes by 1.5% on average. Its competing phases and elements may have used any of our builds. Put on one zero, their energies agreed within 0.13 meV per atom in nine of ten, but about one magnetic run in fifty ended in another state."}, "notes": ["A learned potential took the relaxation's first steps, and DFT finished it. No distortion of lower symmetry was looked for, except any that an order of spins or orbitals brings, so the crystal may be unstable against one.", "The values with spin–orbit coupling rest on a further run, with no atom moved. All the others leave it out.", "The hull is built from a list of measured and predicted phases of these elements, in the same method. Most of those were relaxed by a learned potential and then loosely by DFT, which in a few left the potential's cell as it was.", "In our tests the cohesive energies of 22 transition metals missed by 0.4 eV per atom on average, and a compound carries its elements' errors in proportion.", "The states at the Fermi level are averaged over about 0.1 eV.", "The formation energy is relative to hcp Sc (ferromagnetic in r²SCAN, unlike the real metal; the moments lower that metal by about 40 meV per Sc atom), hcp Hf and fcc Pd (ferromagnetic in r²SCAN, unlike the real metal; the moments lower that metal by about 10 meV per Pd atom).", "Our list of phases has no other structure of this formula, so none was compared."], "structure": {"cell": {"a": 4.71, "c": 3.249}, "sites": [["Sc", "1a", 0, 0, 0], ["Hf", "1c", 0.5, 0.5, 0], ["Pd", "2e", 0, 0.5, 0.5]], "relaxed_in": "r²SCAN", "before_relaxation": {"source": "a calculated one from the Alexandria database", "space_group": "P4/mmm", "cell": {"a": 4.808, "c": 3.153}, "sites": [["Sc", "1a", 0, 0, 0], ["Hf", "1c", 0.5, 0.5, 0], ["Pd", "2e", 0, 0.5, 0.5]]}}, "values": {"formation_energy_eV_per_atom": -0.751, "energy_above_hull_meV_per_atom": 45, "cohesive_energy_eV_per_atom": 5.4, "band_gap_eV": 0.0, "states_at_fermi_level_per_eV_per_atom": 0.79, "unenhanced_sommerfeld_coefficient_mJ_per_K2_per_mol_of_atoms": 1.86, "density_g_per_cm3": 10.05, "volume_Å3_per_atom": 18.02, "magnetic_order": "none", "formation_energy_with_spin_orbit_eV_per_atom": -0.753, "band_gap_with_spin_orbit_eV": 0.0, "states_at_fermi_level_with_spin_orbit_per_eV_per_atom": 0.77, "dimensions_of_bonding": 3, "is_polar": false, "nearest_neighbours_Å": {"Hf–Pd": 2.86, "Sc–Pd": 2.86}, "neighbours": {"Sc": "8 Pd at 2.86 Å, 2 Sc at 3.25 Å and 4 Hf at 3.33 Å", "Hf": "8 Pd at 2.86 Å, 2 Hf at 3.25 Å and 4 Sc at 3.33 Å", "Pd": "4 Sc at 2.86 Å, 4 Hf at 2.86 Å and 6 Pd (2 at 3.25 and 4 at 3.33 Å)"}, "lowest_mixture_of_other_formulas": [{"formula": "ScPd", "space_group": "Pm-3m", "share_of_atoms": 0.5, "formation_energy_eV_per_atom": -0.908, "structure_is_from": "the Materials Project"}, {"formula": "HfPd", "space_group": "Cmcm", "share_of_atoms": 0.5, "formation_energy_eV_per_atom": -0.684, "structure_is_from": "the Materials Project"}], "energy_above_that_mixture_meV_per_atom": 45}, "notes_on_the_results": {"notes": ["No lower state came from starting with parallel or opposed spins."]}, "run_times": {"relaxation_and_ground_state": ["The learned potential PET-MAD, first guess at the structure, which DFT may not use (4 atoms): 11 s on 4 vCPUs (AMD EPYC).", "r²SCAN single point, 10 runs: from 6 s (4 atoms, 432 k-points, light settings) to 22 s (8 atoms, 216 k-points, spin-polarised, light settings) on 4 vCPUs (AMD EPYC), summing to 1.9 min.", "r²SCAN relaxation (4 atoms, 504 k-points, 8 steps): 17 s on 4 vCPUs (AMD EPYC).", "r²SCAN relaxation (4 atoms, 2,744 k-points, 6 steps): 13 s on 16 vCPUs (AMD EPYC).", "r²SCAN single point with band energies (4 atoms, 588 k-points, bands at 284 k-points): 13 s on 4 vCPUs (AMD EPYC).", "r²SCAN single point with density of states (4 atoms, 2,000 k-points): 17 s on 4 vCPUs (AMD EPYC).", "r²SCAN+SOC single point with density of states (4 atoms, 2,000 k-points): 22 s on 16 vCPUs (AMD EPYC).", "Together these used 21 vCPU-minutes."]}}